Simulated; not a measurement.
{"formula": "LaScMnGe2", "space_group": "I-4m2", "property": "Bader charges", "method": {"name": "r²SCAN, with Bader's analysis of the density", "program": "our DFT code", "known_error": "In our tests on over 100 crystals, our DFT code's and VASP's mean charges of an element differed by 0.01 e in the median, and by about 0.3 e at most, in perchlorates, where our DFT code's match a calculation with all the electrons."}, "notes": ["A Bader charge is not an oxidation state: in a salt it's usually smaller, and in an alloy it also counts how the atoms share the space.", "Our own script averages the atoms' charges, and gives any maximum of the density on a bond between two like atoms of a non-metal or metalloid to those atoms.", "Electrons between the atoms, as in an electride, count as an atom's unless the density has a maximum there.", "The remaining notes are on the crystal's structure and ground state.", "r²SCAN can give a metal moments that are too large, or that the real one lacks, and can choose the wrong order."], "values": {"mean_charges_e": {"La": 1.46, "Sc": 1.45, "Mn": 0.18, "Ge": -1.54}, "mean_basin_volumes_Å3": {"La": 23.6, "Sc": 12.1, "Mn": 18.2, "Ge": 27.5}}, "structure": {"cell": {"a": 4.31, "c": 11.728}, "sites": [["La", "2a", 0, 0, 0], ["Sc", "2c", 0, 0.5, 0.25], ["Mn", "2d", 0, 0.5, 0.75], ["Ge", "4e", 0, 0, 0.3886]], "relaxed_in": "r²SCAN", "starting_structure": "a calculated one from the Alexandria database"}, "ground_state": {"method": "r²SCAN", "program": "our DFT code", "energy_above_hull_meV_per_atom": 33, "magnetic_order": "antiferromagnetic"}, "run_times": {"this_property": ["Our DFT code, r²SCAN single point with Bader charges (10 atoms, 384 k-points, spin-polarised): 96 s on 4 vCPUs (Intel Xeon)."]}}